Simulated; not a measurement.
{"series": "on hydroxylated wurtzite ZnO(10-10), with 3.0 terminal OH, 3.0 bridging OH and 3.0 H₂O per nm²: a precursor of Al binds at O–H and loses Me as CH₄", "what_changes": "the rest of the precursor", "about": "These values are gathered from the members' own records, and the series may have further members that aren't given here. A pair of members is compared in the methods that have both. The methods disagree on it if two put it in opposite orders, each by more than any stated margin, and it's otherwise too close to tell if one is within that margin. Signs are counted likewise. A percentage is null where the mean size is within the margin. Agreement between methods doesn't show that they're right.", "quantities": [{"quantity": "the barrier from the lowest earlier minimum on the surface to the saddle, in eV", "methods_and_checks": ["Plane-wave PAW DFT on slabs in the DFT code, with no zero-point terms. A learned potential proposed the structures, r²SCAN+rVV10 converged them, and any other method is a single point on those. This sort of step missed our check against measurements. Against 4 measured apparent activation energies, of silanes with silica's OH and of water with Al–CH₃, with zero-point terms added, r²SCAN+rVV10 was off by 0.27 eV on average (31% of their mean size), and too low in 2. On the same structures the error was 0.26 eV (30%) in HSE06-D3(BJ), 0.28 eV (33%) in rev-vdW-DF2, 0.48 eV (56%) in RPBE. Of 5 differences over 0.3 eV between those cases, r²SCAN+rVV10 had the right sign in 3, and was off by 0.45 eV (55%) on average. One reference was measured in supercritical CO₂, and one is our slope through two measured rates. No barrier of a metal precursor, or on a nitride, was checked. As a rough test of energies, one molecule's ligand exchanges in r²SCAN+rVV10 released this share of a whole cycle's measured heat, which includes the film's condensation: 72% for Al₂O₃. RPBE has no dispersion term, so can put a state that dispersion binds, as it does a large adsorbed molecule, far too high. The methods' agreement is therefore also counted without it."], "members": [{"member": "AlMe₂(OiPr) monomer", "r²SCAN+rVV10": 0.8, "HSE06-D3(BJ)": 0.91, "rev-vdW-DF2": 0.76, "RPBE": 0.97, "ωB97M-V": 1.01}, {"member": "AlMe₃ monomer", "r²SCAN+rVV10": 0.53, "HSE06-D3(BJ)": 0.59, "rev-vdW-DF2": 0.46, "RPBE": 0.37, "ωB97M-V": 0.68}], "agreement": {"margin": 0.03, "all methods but RPBE": {"on_each_member's_sign": {"agree": 2, "disagree": 0}, "on_each_pair's_order": {"agree": 1, "disagree": 0}}, "all methods": {"on_each_member's_sign": {"agree": 2, "disagree": 0}, "on_each_pair's_order": {"agree": 1, "disagree": 0}}, "HSE06-D3(BJ) against r²SCAN+rVV10": {"on_each_member's_sign": {"agree": 2, "disagree": 0}, "on_each_pair's_order": {"agree": 1, "disagree": 0}, "mean_difference": 0.085, "mean_absolute_difference_as_percent_of_the_mean_size": 12.8, "mean_absolute_difference_in_changes_between_members_as_percent_of_their_mean_size": 18.5}, "rev-vdW-DF2 against r²SCAN+rVV10": {"on_each_member's_sign": {"agree": 2, "disagree": 0}, "on_each_pair's_order": {"agree": 1, "disagree": 0}, "mean_difference": -0.055, "mean_absolute_difference_as_percent_of_the_mean_size": 8.3, "mean_absolute_difference_in_changes_between_members_as_percent_of_their_mean_size": 11.1}, "ωB97M-V against r²SCAN+rVV10": {"on_each_member's_sign": {"agree": 2, "disagree": 0}, "on_each_pair's_order": {"agree": 1, "disagree": 0}, "mean_difference": 0.18, "mean_absolute_difference_as_percent_of_the_mean_size": 27.1, "mean_absolute_difference_in_changes_between_members_as_percent_of_their_mean_size": 22.2}, "RPBE against r²SCAN+rVV10": {"on_each_member's_sign": {"agree": 2, "disagree": 0}, "on_each_pair's_order": {"agree": 1, "disagree": 0}, "mean_difference": 0.005, "mean_absolute_difference_as_percent_of_the_mean_size": 24.8, "mean_absolute_difference_in_changes_between_members_as_percent_of_their_mean_size": 122.2}}}, {"quantity": "the largest rise on the whole way from the reactants to the products, any desorption included, in eV", "methods_and_checks": ["Plane-wave PAW DFT on slabs in the DFT code, with no zero-point terms. A learned potential proposed the structures, r²SCAN+rVV10 converged them, and any other method is a single point on those. This sort of step missed our check against measurements. Against 4 measured apparent activation energies, of silanes with silica's OH and of water with Al–CH₃, with zero-point terms added, r²SCAN+rVV10 was off by 0.27 eV on average (31% of their mean size), and too low in 2. On the same structures the error was 0.26 eV (30%) in HSE06-D3(BJ), 0.28 eV (33%) in rev-vdW-DF2, 0.48 eV (56%) in RPBE. Of 5 differences over 0.3 eV between those cases, r²SCAN+rVV10 had the right sign in 3, and was off by 0.45 eV (55%) on average. One reference was measured in supercritical CO₂, and one is our slope through two measured rates. No barrier of a metal precursor, or on a nitride, was checked. As a rough test of energies, one molecule's ligand exchanges in r²SCAN+rVV10 released this share of a whole cycle's measured heat, which includes the film's condensation: 72% for Al₂O₃. RPBE has no dispersion term, so can put a state that dispersion binds, as it does a large adsorbed molecule, far too high. The methods' agreement is therefore also counted without it."], "members": [{"member": "AlMe₂(OiPr) monomer", "r²SCAN+rVV10": 0.8, "HSE06-D3(BJ)": 0.91, "rev-vdW-DF2": 0.76, "RPBE": 0.97, "ωB97M-V": 1.01}, {"member": "AlMe₃ monomer", "r²SCAN+rVV10": 0.53, "HSE06-D3(BJ)": 0.59, "rev-vdW-DF2": 0.46, "RPBE": 0.37, "ωB97M-V": 0.68}], "agreement": {"margin": 0.03, "all methods but RPBE": {"on_each_member's_sign": {"agree": 2, "disagree": 0}, "on_each_pair's_order": {"agree": 1, "disagree": 0}}, "all methods": {"on_each_member's_sign": {"agree": 2, "disagree": 0}, "on_each_pair's_order": {"agree": 1, "disagree": 0}}, "HSE06-D3(BJ) against r²SCAN+rVV10": {"on_each_member's_sign": {"agree": 2, "disagree": 0}, "on_each_pair's_order": {"agree": 1, "disagree": 0}, "mean_difference": 0.085, "mean_absolute_difference_as_percent_of_the_mean_size": 12.8, "mean_absolute_difference_in_changes_between_members_as_percent_of_their_mean_size": 18.5}, "rev-vdW-DF2 against r²SCAN+rVV10": {"on_each_member's_sign": {"agree": 2, "disagree": 0}, "on_each_pair's_order": {"agree": 1, "disagree": 0}, "mean_difference": -0.055, "mean_absolute_difference_as_percent_of_the_mean_size": 8.3, "mean_absolute_difference_in_changes_between_members_as_percent_of_their_mean_size": 11.1}, "ωB97M-V against r²SCAN+rVV10": {"on_each_member's_sign": {"agree": 2, "disagree": 0}, "on_each_pair's_order": {"agree": 1, "disagree": 0}, "mean_difference": 0.18, "mean_absolute_difference_as_percent_of_the_mean_size": 27.1, "mean_absolute_difference_in_changes_between_members_as_percent_of_their_mean_size": 22.2}, "RPBE against r²SCAN+rVV10": {"on_each_member's_sign": {"agree": 2, "disagree": 0}, "on_each_pair's_order": {"agree": 1, "disagree": 0}, "mean_difference": 0.005, "mean_absolute_difference_as_percent_of_the_mean_size": 24.8, "mean_absolute_difference_in_changes_between_members_as_percent_of_their_mean_size": 122.2}}}, {"quantity": "the saddle's energy from the gas, in eV", "methods_and_checks": ["Plane-wave PAW DFT on slabs in the DFT code, with no zero-point terms. A learned potential proposed the structures, r²SCAN+rVV10 converged them, and any other method is a single point on those. This sort of step missed our check against measurements. Against 4 measured apparent activation energies, of silanes with silica's OH and of water with Al–CH₃, with zero-point terms added, r²SCAN+rVV10 was off by 0.27 eV on average (31% of their mean size), and too low in 2. On the same structures the error was 0.26 eV (30%) in HSE06-D3(BJ), 0.28 eV (33%) in rev-vdW-DF2, 0.48 eV (56%) in RPBE. Of 5 differences over 0.3 eV between those cases, r²SCAN+rVV10 had the right sign in 3, and was off by 0.45 eV (55%) on average. One reference was measured in supercritical CO₂, and one is our slope through two measured rates. No barrier of a metal precursor, or on a nitride, was checked. As a rough test of energies, one molecule's ligand exchanges in r²SCAN+rVV10 released this share of a whole cycle's measured heat, which includes the film's condensation: 72% for Al₂O₃. RPBE has no dispersion term, so can put a state that dispersion binds, as it does a large adsorbed molecule, far too high. The methods' agreement is therefore also counted without it."], "members": [{"member": "AlMe₂(OiPr) monomer", "r²SCAN+rVV10": -1.43, "HSE06-D3(BJ)": -1.26, "rev-vdW-DF2": -1.07, "RPBE": 0.41, "ωB97M-V": -1.15}, {"member": "AlMe₃ monomer", "r²SCAN+rVV10": -1.08, "HSE06-D3(BJ)": -0.98, "rev-vdW-DF2": -0.82, "RPBE": 0.03, "ωB97M-V": -0.9}], "agreement": {"margin": 0.03, "all methods but RPBE": {"on_each_member's_sign": {"agree": 2, "disagree": 0}, "on_each_pair's_order": {"agree": 1, "disagree": 0}}, "all methods": {"on_each_member's_sign": {"agree": 0, "disagree": 1, "too_close_to_tell": 1}, "on_each_pair's_order": {"agree": 0, "disagree": 1}}, "HSE06-D3(BJ) against r²SCAN+rVV10": {"on_each_member's_sign": {"agree": 2, "disagree": 0}, "on_each_pair's_order": {"agree": 1, "disagree": 0}, "mean_difference": 0.135, "mean_absolute_difference_as_percent_of_the_mean_size": 10.8, "mean_absolute_difference_in_changes_between_members_as_percent_of_their_mean_size": 20.0}, "rev-vdW-DF2 against r²SCAN+rVV10": {"on_each_member's_sign": {"agree": 2, "disagree": 0}, "on_each_pair's_order": {"agree": 1, "disagree": 0}, "mean_difference": 0.31, "mean_absolute_difference_as_percent_of_the_mean_size": 24.7, "mean_absolute_difference_in_changes_between_members_as_percent_of_their_mean_size": 28.6}, "ωB97M-V against r²SCAN+rVV10": {"on_each_member's_sign": {"agree": 2, "disagree": 0}, "on_each_pair's_order": {"agree": 1, "disagree": 0}, "mean_difference": 0.23, "mean_absolute_difference_as_percent_of_the_mean_size": 18.3, "mean_absolute_difference_in_changes_between_members_as_percent_of_their_mean_size": 28.6}, "RPBE against r²SCAN+rVV10": {"on_each_member's_sign": {"agree": 0, "disagree": 1, "too_close_to_tell": 1}, "on_each_pair's_order": {"agree": 0, "disagree": 1}, "mean_difference": 1.48, "mean_absolute_difference_as_percent_of_the_mean_size": 117.5, "mean_absolute_difference_in_changes_between_members_as_percent_of_their_mean_size": 208.6}}}, {"quantity": "the adsorption energy, in eV", "methods_and_checks": ["Plane-wave PAW DFT on slabs in the DFT code, with no zero-point terms. A learned potential proposed the structures, r²SCAN+rVV10 converged them, and any other method is a single point on those. This sort of step missed our check against measurements. Against 4 measured apparent activation energies, of silanes with silica's OH and of water with Al–CH₃, with zero-point terms added, r²SCAN+rVV10 was off by 0.27 eV on average (31% of their mean size), and too low in 2. On the same structures the error was 0.26 eV (30%) in HSE06-D3(BJ), 0.28 eV (33%) in rev-vdW-DF2, 0.48 eV (56%) in RPBE. Of 5 differences over 0.3 eV between those cases, r²SCAN+rVV10 had the right sign in 3, and was off by 0.45 eV (55%) on average. One reference was measured in supercritical CO₂, and one is our slope through two measured rates. No barrier of a metal precursor, or on a nitride, was checked. As a rough test of energies, one molecule's ligand exchanges in r²SCAN+rVV10 released this share of a whole cycle's measured heat, which includes the film's condensation: 72% for Al₂O₃. RPBE has no dispersion term, so can put a state that dispersion binds, as it does a large adsorbed molecule, far too high. The methods' agreement is therefore also counted without it."], "members": [{"member": "AlMe₂(OiPr) monomer", "r²SCAN+rVV10": -2.22, "HSE06-D3(BJ)": -2.17, "rev-vdW-DF2": -1.84, "RPBE": -0.56, "ωB97M-V": -2.16}, {"member": "AlMe₃ monomer", "r²SCAN+rVV10": -1.61, "HSE06-D3(BJ)": -1.57, "rev-vdW-DF2": -1.28, "RPBE": -0.34, "ωB97M-V": -1.59}], "agreement": {"margin": 0.03, "all methods but RPBE": {"on_each_member's_sign": {"agree": 2, "disagree": 0}, "on_each_pair's_order": {"agree": 1, "disagree": 0}}, "all methods": {"on_each_member's_sign": {"agree": 2, "disagree": 0}, "on_each_pair's_order": {"agree": 1, "disagree": 0}}, "HSE06-D3(BJ) against r²SCAN+rVV10": {"on_each_member's_sign": {"agree": 2, "disagree": 0}, "on_each_pair's_order": {"agree": 1, "disagree": 0}, "mean_difference": 0.045, "mean_absolute_difference_as_percent_of_the_mean_size": 2.3, "mean_absolute_difference_in_changes_between_members_as_percent_of_their_mean_size": 1.6}, "rev-vdW-DF2 against r²SCAN+rVV10": {"on_each_member's_sign": {"agree": 2, "disagree": 0}, "on_each_pair's_order": {"agree": 1, "disagree": 0}, "mean_difference": 0.355, "mean_absolute_difference_as_percent_of_the_mean_size": 18.5, "mean_absolute_difference_in_changes_between_members_as_percent_of_their_mean_size": 8.2}, "ωB97M-V against r²SCAN+rVV10": {"on_each_member's_sign": {"agree": 2, "disagree": 0}, "on_each_pair's_order": {"agree": 1, "disagree": 0}, "mean_difference": 0.04, "mean_absolute_difference_as_percent_of_the_mean_size": 2.1, "mean_absolute_difference_in_changes_between_members_as_percent_of_their_mean_size": 6.6}, "RPBE against r²SCAN+rVV10": {"on_each_member's_sign": {"agree": 2, "disagree": 0}, "on_each_pair's_order": {"agree": 1, "disagree": 0}, "mean_difference": 1.47, "mean_absolute_difference_as_percent_of_the_mean_size": 76.5, "mean_absolute_difference_in_changes_between_members_as_percent_of_their_mean_size": 63.9}}}, {"quantity": "the reaction energy, in eV", "methods_and_checks": ["Plane-wave PAW DFT on slabs in the DFT code, with no zero-point terms. A learned potential proposed the structures, r²SCAN+rVV10 converged them, and any other method is a single point on those. This sort of step missed our check against measurements. Against 4 measured apparent activation energies, of silanes with silica's OH and of water with Al–CH₃, with zero-point terms added, r²SCAN+rVV10 was off by 0.27 eV on average (31% of their mean size), and too low in 2. On the same structures the error was 0.26 eV (30%) in HSE06-D3(BJ), 0.28 eV (33%) in rev-vdW-DF2, 0.48 eV (56%) in RPBE. Of 5 differences over 0.3 eV between those cases, r²SCAN+rVV10 had the right sign in 3, and was off by 0.45 eV (55%) on average. One reference was measured in supercritical CO₂, and one is our slope through two measured rates. No barrier of a metal precursor, or on a nitride, was checked. As a rough test of energies, one molecule's ligand exchanges in r²SCAN+rVV10 released this share of a whole cycle's measured heat, which includes the film's condensation: 72% for Al₂O₃. RPBE has no dispersion term, so can put a state that dispersion binds, as it does a large adsorbed molecule, far too high. The methods' agreement is therefore also counted without it."], "members": [{"member": "AlMe₂(OiPr) monomer", "r²SCAN+rVV10": -3.5, "HSE06-D3(BJ)": -3.43, "rev-vdW-DF2": -3.1, "RPBE": -2.11, "ωB97M-V": -3.45}, {"member": "AlMe₃ monomer", "r²SCAN+rVV10": -3.12, "HSE06-D3(BJ)": -3.08, "rev-vdW-DF2": -2.85, "RPBE": -2.36, "ωB97M-V": -3.1}], "agreement": {"margin": 0.03, "all methods but RPBE": {"on_each_member's_sign": {"agree": 2, "disagree": 0}, "on_each_pair's_order": {"agree": 1, "disagree": 0}}, "all methods": {"on_each_member's_sign": {"agree": 2, "disagree": 0}, "on_each_pair's_order": {"agree": 0, "disagree": 1}}, "HSE06-D3(BJ) against r²SCAN+rVV10": {"on_each_member's_sign": {"agree": 2, "disagree": 0}, "on_each_pair's_order": {"agree": 1, "disagree": 0}, "mean_difference": 0.055, "mean_absolute_difference_as_percent_of_the_mean_size": 1.7, "mean_absolute_difference_in_changes_between_members_as_percent_of_their_mean_size": 7.9}, "rev-vdW-DF2 against r²SCAN+rVV10": {"on_each_member's_sign": {"agree": 2, "disagree": 0}, "on_each_pair's_order": {"agree": 1, "disagree": 0}, "mean_difference": 0.335, "mean_absolute_difference_as_percent_of_the_mean_size": 10.1, "mean_absolute_difference_in_changes_between_members_as_percent_of_their_mean_size": 34.2}, "ωB97M-V against r²SCAN+rVV10": {"on_each_member's_sign": {"agree": 2, "disagree": 0}, "on_each_pair's_order": {"agree": 1, "disagree": 0}, "mean_difference": 0.035, "mean_absolute_difference_as_percent_of_the_mean_size": 1.1, "mean_absolute_difference_in_changes_between_members_as_percent_of_their_mean_size": 7.9}, "RPBE against r²SCAN+rVV10": {"on_each_member's_sign": {"agree": 2, "disagree": 0}, "on_each_pair's_order": {"agree": 0, "disagree": 1}, "mean_difference": 1.08, "mean_absolute_difference_as_percent_of_the_mean_size": 32.5, "mean_absolute_difference_in_changes_between_members_as_percent_of_their_mean_size": 165.8}}}]}